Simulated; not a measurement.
{"formula": "FePtGaO6", "space_group": "P-31c", "property": "band gap", "method": {"name": "HSE06, without phonons or spin–orbit coupling", "program": "dft", "known_error": "In our tests on 44 magnetic insulators of 3d metals, HSE06 missed the measured gap, mostly an edge of absorption, by 0.7 eV on average, and was usually too wide."}, "notes": ["Those differ slightly, which adds to the error of any difference between the runs, and can by itself fail a check.", "HSE06's band edges were sought on its k-mesh, at points where the ground state's bands lie at or near their edges, and where its own levels pointed to a narrower gap. So a place that symmetry doesn't fix is usually taken from those bands, and is only rough.", "HSE06 with spin–orbit coupling isn't set up here for magnets.", "Spin–orbit coupling, which is left out, may change this gap.", "Coordinates of k are in the reciprocal axes of the conventional cell.", "The remaining notes are on the crystal's structure and ground state.", "The magnetic orders were compared without spin–orbit coupling, which is strong on Pt, and can change which is lowest.", "r²SCAN+U can choose the wrong magnetic order, or give one to a crystal that really has none."], "caution": "Some of these results are doubtful; see the notes after them.", "structure": {"cell": {"a": 5.024, "c": 8.572}, "sites": [["Fe", "2b", 0, 0, 0], ["Pt", "2c", "1/3", "2/3", 0.25], ["Ga", "2d", "2/3", "1/3", 0.25], ["O", "12i", 0.0009, 0.3424, 0.1281]], "relaxed_in": "r²SCAN+U (U = 2.5 eV on Fe)", "starting_structure": "a calculated one from the Alexandria database"}, "values": {"band_gap_eV": 0.55, "gap_type": "indirect", "valence_top_at": "near k = (0.33, 0.33, 0.17)", "conduction_bottom_at": "near k = (0, 0, 0.11)", "least_direct_gap_eV": 0.61, "least_direct_gap_at": "near k = (0.08, 0.08, 0.19)", "band_gap_with_spin_orbit_eV": null, "sizes_of_the_largest_moments_within_atomic_spheres_μB": {"Fe": 4.04, "O": 0.41, "Pt": 0.35}}, "ground_state": {"method": "r²SCAN+U", "program": "dft", "energy_above_hull_meV_per_atom": 143, "band_gap_eV": 0.1, "band_gap_with_spin_orbit_eV": 0.0, "magnetic_order": "antiferromagnetic", "kind_of_order_is_decided_in_this_method": false}, "notes_on_the_results": {"notes": ["HSE06 can hold up moments and open a false gap in a compound of a 4d or 5d metal that is really a metal, as many ruthenates and molybdates are.", "The remaining notes are on the crystal's structure and ground state.", "In its magnetic order, a distortion shifts atoms by up to 0.06 Å, which is averaged out in the structure that is given."]}, "run_times": {"this_property": ["HSE06 single point with band energies, 6 runs (18 atoms, 48 k-points, spin-polarised): from 78 s (bands at 3 k-points) to 2.4 min (bands at 21 k-points) on 16 vCPUs (AMD EPYC), summing to 11 min.", "PBEsol+U single point, 6 runs (18 atoms, 18 k-points, spin-polarised): 11 to 22 s each on 4 vCPUs (AMD EPYC), summing to 1.7 min.", "PBEsol+U search for the lowest filling of the orbitals (18 atoms, 18 k-points, spin-polarised, light settings): 18 s on 4 vCPUs (AMD EPYC).", "HSE06 single point with band energies (18 atoms, 48 k-points, bands at 8 k-points, spin-polarised): 4.4 min on 16 vCPUs (AMD EPYC).", "Together these used 4.3 vCPU-hours."]}}